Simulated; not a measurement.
{"formula": "C10H18CaO5", "space_group": "P-1", "property": "Seebeck coefficient against doping and temperature", "of": {"carriers": "holes"}, "method": {"name": "Boltzmann equation at a constant relaxation time, on HSE06's bands with spin–orbit coupling, as our own script fitted them to its levels and r²SCAN's", "program": "The DFT code and BoltzTraP2 26.3.1", "known_error": "In our only tests with gaps over 1 eV in r²SCAN, on three oxides and TiCoSb, whose gaps reach 2.2 eV, it fell short of all 14 measured coefficients, typically by a third."}, "notes": ["BoltzTraP2 interpolated the bands from 45 k-points that symmetry leaves distinct, and misses further points near the edges by about 3 meV.", "Each mass is that of one parabolic band with as many holes and the same conductivity or Seebeck coefficient.", "While one sign of carrier conducts, the coefficient depends on how the relaxation time changes with energy, and not on its length. The second set of values has scattering in proportion to the density of states, which in doped crystals missed measurements by more, nearly always falling short, and sometimes had the wrong sign.", "Doping only moves the Fermi level in the static crystal's bands, which is crude at 10²¹ per cm³. Phonon drag and polarons are left out, and whether the crystal can be so doped or so heated isn't calculated.", "The remaining notes are on the crystal's structure and ground state.", "The gap in r²SCAN+rVV10 is typically 20 to 30% too narrow, by our tests."], "caution": "Some of these results are doubtful; see the notes after them.", "structure": {"cell": {"a": 5.872, "b": 6.712, "c": 15.573, "alpha": 71.84, "beta": 85.34, "gamma": 81.05}, "sites": [["Ca", "2i", 0.0998, 0.2734, 0.4488], ["H", "2i", -0.0437, 0.858, 0.2069], ["H", "2i", 0.0324, 0.759, 0.8929], ["H", "2i", -0.0077, 0.8116, 0.049], ["H", "2i", 0.0743, 0.7113, 0.7356], ["H", "2i", 0.2036, 0.5154, 0.9378], ["H", "2i", 0.1394, 0.618, 0.2493], ["H", "2i", 0.166, 0.569, 0.0937], ["H", "2i", 0.2379, 0.4653, 0.7813], ["H", "2i", 0.2368, 1.0496, 0.2554], ["H", "2i", 0.3165, 0.9425, 0.9411], ["H", "2i", 0.3617, 0.8879, 0.7862], ["H", "2i", 0.2743, 0.9981, 0.0963], ["H", "2i", 0.4206, 0.8096, 0.2929], ["H", "2i", 0.3688, 0.374, 0.5691], ["H", "2i", 0.5297, 0.643, 0.8305], ["H", "2i", 0.4885, 0.699, 0.9856], ["H", "2i", 0.4511, 0.7565, 0.1393], ["H", "2i", 0.4681, 0.7042, 0.5014], ["C", "2i", 0.1226, 0.8265, 0.3753], ["C", "2i", 0.2116, 0.6851, 0.9064], ["C", "2i", 0.1375, 0.7883, 0.218], ["C", "2i", 0.172, 0.7388, 0.062], ["C", "2i", 0.2511, 0.6345, 0.7513], ["C", "2i", 0.2391, 0.8785, 0.2827], ["C", "2i", 0.309, 0.7728, 0.9726], ["C", "2i", 0.3515, 0.7189, 0.8176], ["C", "2i", 0.2704, 0.8278, 0.1275], ["C", "2i", 0.3881, 0.6575, 0.6628], ["O", "2i", 0.0906, 0.6378, 0.4158], ["O", "2i", 0.0587, 0.9705, 0.4121], ["O", "2i", 0.2865, 0.6279, 0.5988], ["O", "2i", 0.4053, 0.2572, 0.5434], ["O", "2i", 0.4103, 0.3017, 0.3436]], "relaxed_in": "r²SCAN+rVV10", "starting_structure": "a measured one from the Crystallography Open Database"}, "values": {"net_doping_per_cm3": [1e+18, 1e+19, 1e+20, 1e+21], "seebeck_coefficient_microvolt_per_K": {"300 K": [735, 536, 337, 134], "600 K": [796, 597, 399, 202], "900 K": [835, 637, 439, 242]}, "seebeck_coefficient_with_scattering_by_density_of_states_microvolt_per_K": {"300 K": [726, 527, 329, 134], "600 K": [804, 606, 408, 214], "900 K": [854, 656, 458, 263]}, "seebeck_coefficient_by_axis_microvolt_per_K": {"best conducting": {"300 K": [726, 527, 328, 120], "600 K": [784, 585, 387, 189], "900 K": [825, 626, 428, 232]}, "second": {"300 K": [798, 600, 402, 207], "600 K": [830, 631, 432, 231], "900 K": [847, 649, 450, 250]}, "third": {"300 K": [760, 562, 364, 178], "600 K": [872, 674, 476, 284], "900 K": [909, 711, 512, 314]}}, "conductivity_over_relaxation_time_1e18_per_ohm_m_s": {"300 K": [0.002, 0.02, 0.2, 1.6], "600 K": [0.0011, 0.011, 0.11, 0.96], "900 K": [0.00081, 0.0081, 0.08, 0.75]}, "conductivity_over_relaxation_time_by_axis_1e18_per_ohm_m_s": {"best conducting": {"300 K": [0.0052, 0.052, 0.51, 4.0], "600 K": [0.0026, 0.026, 0.25, 2.2], "900 K": [0.0018, 0.018, 0.18, 1.6]}, "second": {"300 K": [0.00066, 0.0066, 0.066, 0.63], "600 K": [0.00054, 0.0054, 0.054, 0.53], "900 K": [0.00045, 0.0045, 0.044, 0.43]}, "third": {"300 K": [0.00021, 0.0021, 0.02, 0.17], "600 K": [0.00017, 0.0017, 0.017, 0.17], "900 K": [0.00018, 0.0018, 0.018, 0.18]}}, "fermi_level_below_the_valence_band_top_eV": {"300 K": [-0.19, -0.13, -0.07, 0.0], "600 K": [-0.41, -0.29, -0.17, -0.05], "900 K": [-0.65, -0.47, -0.29, -0.11]}, "conductivity_mass_in_electron_masses": {"300 K": [14, 14, 14, 18], "600 K": [26, 26, 26, 29], "900 K": [35, 35, 35, 38]}, "seebeck_mass_in_electron_masses": {"300 K": [6.5, 6.5, 6.4, 5.2], "600 K": [5.2, 5.2, 5.2, 4.9], "900 K": [4.7, 4.7, 4.7, 4.6]}, "highest_power_factor_over_relaxation_time_1e10_W_per_m_K2_s": {"300 K": 3.4, "600 K": 3.9, "900 K": 4.4}, "doping_at_that_power_factor_per_cm3": {"300 K": 5e+20, "600 K": 1e+21, "900 K": 1e+21}, "seebeck_coefficient_at_that_power_factor_microvolt_per_K": {"300 K": 199, "600 K": 202, "900 K": 242}, "gap_of_these_bands_eV": 7.0}, "ground_state": {"method": "r²SCAN+rVV10", "program": "dft", "energy_above_hull_meV_per_atom": 56, "magnetic_order": "none"}, "notes_on_the_results": {"notes": ["The holes are so heavy that they may hop rather than move in bands, which the calculation assumes.", "The bands are r²SCAN's, corrected by a fit to HSE06's own levels at 47 k-points. Near the edges the fit misses a point that is left out of it by about 11 meV, on average.", "The bands have a gap of 7.00 eV, against a gap of 5.70 eV in r²SCAN with spin–orbit coupling.", "Within 0.3 eV of their top, the valence bands have maxima at the zone-boundary point k = (0, 0.5, 0.5) (one valley), at the zone-boundary point k = (0.5, 0.5, 0) (one valley, 0.04 eV lower), at the zone-boundary point k = (0, 0, 0.5) (one valley, 0.10 eV lower), at the zone-boundary point k = (0.5, 0, 0) (one valley, 0.16 eV lower) and further off at other points. Here k is in the reciprocal axes of the conventional cell. Near the valence band's top the fit misses one of HSE06's own levels by 40 meV, so a valley there may be only the fit's, and the holes' masses and coefficients may be well off. Valleys with a barrier of under 15 meV between them count as one.", "The values without an axis are for grains of all orientations side by side. In so low a symmetry the axes are the conductivity's principal ones, which are found anew at each doping and temperature. It can conduct under 5% as well along the third as it does at best, so the coefficient there is of little use.", "The highest power factor is sought among the dopings of 10¹⁷ to 10²¹ per cm³ that give the coefficient the carriers' own sign, and leave the Fermi level within 0.5 eV of the gap. At 600 and 900 K it is still rising at one of those limits.", "The remaining notes are on the crystal's structure and ground state.", "The crystal's relaxation moved far from the starting structure.", "Its volume ends 7% smaller than in the measured structure from which it began."]}, "run_times": {"this_property": ["r²SCAN single point, 2 runs (68 atoms): 20 s (18 k-points) and 22 s (72 k-points) on 16 vCPUs.", "r²SCAN single point with band energies, 2 runs (68 atoms, 18 k-points): 19 s (bands at 38 k-points) and 27 s (bands at 83 k-points) on 16 vCPUs (AMD EPYC).", "r²SCAN+SOC single point with band energies, 4 runs (68 atoms, 18 k-points): from 29 s (bands at 5 k-points) to 2.6 min (bands at 38 k-points) on 16 vCPUs (Intel Xeon), summing to 5.7 min.", "Gaussian-process model of a hybrid's correction to the bands, 4 runs: 2 to 4 s each on 4 vCPUs (Intel Xeon), summing to 11 s.", "HSE06+SOC single point with band energies, 6 runs (68 atoms, 9 k-points, light settings): from 2.0 min (bands at 6 k-points) to 3.7 min (bands at 9 k-points) on 32 vCPUs (Intel Xeon), summing to 17 min.", "BoltzTraP2, band interpolation and Boltzmann transport (68 atoms, 24 bands, 45 irreducible k-points): 9 s on 4 vCPUs (Intel Xeon).", "BoltzTraP2, band interpolation and search for valleys (68 atoms, 24 bands, 45 irreducible k-points): 4 s on 4 vCPUs (Intel Xeon).", "Together these used 11 vCPU-hours."]}}